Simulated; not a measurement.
{"formula": "Sc3In", "space_group": "P6_3/mmc", "property": "relaxed structure and ground state", "method": {"name": "rVV10", "program": "VASP 6.6.1", "in_general": "The crystal is relaxed with density functional theory in VASP, a plane-wave PAW code, using rVV10, a nonlocal van der Waals functional, with spin. DFT starts from a learned potential's guess (PET-MAD or PET-OMat) where that lies near the starting structure, and from the starting structure too where the guess goes far. A few collinear magnetic orders are tried wherever a moment survives, and the relaxation keeps the starting symmetry unless such an order lowers it. All this is at 0 K, for perfectly ordered crystals, without zero-point energy, spin–orbit coupling or a Hubbard U. VASP gives the energies, forces and stresses, and our own optimiser moves the atoms and the cell, with the stress corrected for the finite cutoff."}, "caution": "Some of these results are doubtful; see the notes after them.", "structure": {"cell": {"a": 6.416, "c": 5.211}, "sites": [["Sc", "6h", 0.8321, 0.6642, 0.25], ["In", "2c", "1/3", "2/3", 0.25]], "relaxed_in": "rVV10", "starting_structure": "a measured one from the Crystallography Open Database", "before_relaxation": {"space_group": "P6_3/mmc", "cell": {"a": 6.421, "c": 5.183}, "sites": [["Sc", "6h", 0.833, 0.666, 0.25], ["In", "2c", "1/3", "2/3", 0.25]]}}, "values": {"volume_Å3_per_atom": 23.22, "density_g_per_cm3": 4.46, "formation_energy_eV_per_atom": -0.27, "band_gap_eV": 0.0, "magnetic_order": "ferromagnetic", "net_spin_moment_μB_per_formula_unit": 1.32, "largest_atomic_spin_moment_μB": 0.31}, "measured": ["Measured at an unlisted temperature: a = 6.421 Å and c = 5.183 Å (Compton and Matthias, Acta Crystallographica 15, 94, 1962; COD 2310365). The relaxed volume is 0.4% larger. In the measured cell, the relaxed fractional coordinates put every atom within 0.01 Å of its measured place."], "notes_on_the_results": {"notes": ["Relaxed Sc₃In: space group P6_3/mmc, 8 atoms in the primitive cell, 23.22 Å³ per atom, 4.46 g/cm³", "Neighbours: Sc has 8 Sc (2 at 3.18, 4 at 3.20 and 2 at 3.23 Å) and 4 In (2 at 3.19 and 2 at 3.21 Å) [anticuboctahedron]. In has 12 Sc (6 at 3.19 and 6 at 3.21 Å) [anticuboctahedron].", "Formation energy: −0.270 eV per atom, from hcp Sc (space group P6_3/mmc) and fcc In (space group Fm-3m, not its usual form).", "Magnetism: undecided, since the lowest states are too close to rank with confidence. One has opposed spins and no net moment, and the results here are for another, which is ferromagnetic, with a net moment of 1.32 μB per formula unit (μ₀M = 0.166 T). The moments within atomic spheres, whose radii are about 0.4 of each atom's shortest bond and so grow with it, are Sc 0.31 μB. DFT often gives a metal weak moments that the real one lacks, so these may not be real.", "This is the lowest state found from ten collinear starts. On the structure relaxed from parallel spins, rougher runs with fewer k-points give the states these energies in meV per Sc, by the share of Sc–Sc pairs that are opposed: parallel, 0; half at 3.20 Å, 2/3 at 3.23 Å and half at 4.52 Å (0.2 μB on Sc), +2.6; half at 3.20 Å, none at 3.23 Å and half at 4.52 Å (0.2 μB on Sc), +4.7; none at 3.20 Å, none at 3.23 Å and half at 4.52 Å (0.2 μB on only 2/3 of the Sc), +6.4. With each relaxed and with the full k-points, the best other state lies 1.9 meV per Sc higher. The list leaves out the state without moments, which lies at +17.6.", "Band gap (rVV10): none, so it is a metal. The density of states at the Fermi level, averaged over about 0.1 eV, is 1.27 per eV per atom. Its spin polarisation is 41%, in favour of the majority spin."]}, "run_times": {"this_calculation": ["VASP, rVV10 single point, 9 runs (8 atoms): from 39 s (150 k-points, light settings) to 3.8 min (288 k-points, spin-polarised) on 16 vCPUs, summing to 19 min.", "VASP, rVV10 single point, 5 runs (16 atoms, spin-polarised): from 3.4 min (75 k-points, light settings) to 17 min (144 k-points) on 32 vCPUs, summing to 43 min.", "The learned potential PET-OMat, finite-difference Hessian to precondition DFT's relaxation, 2 runs: 9 s (16 atoms) and 10 s (8 atoms) on 4 vCPUs (Intel Xeon).", "VASP, rVV10 relaxation (8 atoms, 150 k-points, spin-polarised, 4 steps): 6.5 min on 16 vCPUs (AMD EPYC).", "VASP, rVV10 relaxation (16 atoms, 144 k-points, spin-polarised, 3 steps): 32 min on 32 vCPUs (Intel Xeon).", "VASP, rVV10 single point with band energies (8 atoms, 288 k-points, bands at 68 k-points, spin-polarised): 7.4 min on 16 vCPUs (AMD EPYC).", "Together these used 49 vCPU-hours."]}}